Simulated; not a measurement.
{"formula": "Ti3Zn2O", "space_group": "P4_132", "property": "magnetic moments under pressure", "method": {"name": "r²SCAN, from cells of slightly less and more volume with the shape and atoms relaxed, at 0 K", "program": "dft", "known_error": "In our tests of r²SCAN on three strongly magnetic metals, the net moment's fall with pressure was within 12% of the measured one in two of them, but three times too small in YFe₂, and in 29 crystals whose d ln m/d ln V was 1 or more, another meta-GGA found no magnetic order in half, and typically differed by a factor of two in the rest."}, "caution": "The crystal's structure or ground state is in some doubt; see the notes after the results.", "structure": {"cell": {"a": 6.808}, "sites": [["Ti", "12d", 0.125, 0.2084, 0.4584], ["Zn", "8c", 0.0717, 0.0717, 0.0717], ["O", "4a", 0.375, 0.375, 0.375]], "relaxed_in": "r²SCAN", "starting_structure": "a calculated one from the Alexandria database"}, "values": {"log_moment_slope_with_log_volume": 2.14, "hydrostatic_bulk_modulus_GPa": 153}, "ground_state": {"method": "r²SCAN", "program": "dft", "energy_above_hull_meV_per_atom": 0, "magnetic_order": "ferromagnetic", "kind_of_order_is_decided_in_this_method": false}, "notes_on_the_results": {"notes": ["With 2% less and more volume (steps of 0.02 in ln V), and the shape and atoms relaxed, in the same magnetic order, the pressure changes by +3.20 and −2.91 GPa, which is a bulk modulus of 153 GPa.", "The integral of the spin density's size, which is 0.28 μB per atom, changes by −3.72% when squeezed and by +4.83% when stretched, so d ln m/d ln V is 2.14. The net moment changes by −0.052 and +0.070 μB per formula unit.", "The remaining notes are on the crystal's structure and ground state.", "The magnetic order is undecided, since the lowest states are too close to rank with confidence. DFT often gives a metal weak moments that the real one lacks, so this one's may not be real."]}, "run_times": {"this_property": ["r²SCAN relaxation in a fixed cell, 3 runs (24 atoms, 250 k-points, spin-polarised): from 74 s (3 steps) to 89 s (4 steps) on 16 vCPUs (AMD EPYC), summing to 4.0 min."]}}